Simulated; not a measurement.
{"formula": "Pt2VAl", "space_group": "P4/mmm", "property": "relaxed structure and formation energy", "method": {"name": "r²SCAN", "program": "our DFT code", "known_error": "On magnetic metals in our tests, it missed measured formation enthalpies by 0.08 eV per atom and volumes by 2% on average. Its competing phases and elements may have used any of our builds. Put on one zero, their energies agreed within 0.13 meV per atom in nine of ten, but about one magnetic run in fifty ended in another state."}, "notes": ["A learned potential took the relaxation's first steps, and DFT finished it. No distortion of lower symmetry was looked for, except any that an order of spins or orbitals brings, so the crystal may be unstable against one.", "The values with spin–orbit coupling rest on a further run, with no atom moved and the spins started along c. All the others leave it out. In our tests on six compounds, our DFT code and VASP differed by 0.01 eV per atom on average in the coupling's effect on the formation energy.", "The hull is built from a list of measured and predicted phases of these elements, in the same method. Most of those were relaxed by a learned potential and then loosely by DFT, which in a few left the potential's cell as it was.", "In our tests the cohesive energies of 22 transition metals missed by 0.4 eV per atom on average, and a compound carries its elements' errors in proportion.", "The states at the Fermi level are averaged over about 0.1 eV.", "The formation energy is relative to fcc Pt, bcc V and fcc Al.", "r²SCAN can give a metal moments that are too large, or that the real one lacks, and can choose the wrong order."], "values": {"formation_energy_eV_per_atom": -0.863, "energy_above_hull_meV_per_atom": 31, "cohesive_energy_eV_per_atom": 5.77, "band_gap_eV": 0.0, "states_at_fermi_level_per_eV_per_atom": 0.32, "unenhanced_sommerfeld_coefficient_mJ_per_K2_per_mol_of_atoms": 0.76, "density_g_per_cm3": 13.44, "volume_Å3_per_atom": 14.45, "magnetic_order": "antiferromagnetic", "kind_of_order_is_decided_in_this_method": true, "net_moment_μB_per_formula_unit": 0.0, "formation_energy_with_spin_orbit_eV_per_atom": -0.841, "band_gap_with_spin_orbit_eV": 0.0, "states_at_fermi_level_with_spin_orbit_per_eV_per_atom": 0.31, "dimensions_of_bonding": 3, "is_polar": false, "nearest_neighbours_Å": {"Pt–Al": 2.61, "Pt–V": 2.79}, "neighbours": {"Pt": "4 Al at 2.61 Å, 4 V at 2.79 Å and 4 Pt at 2.82 Å [cuboctahedron]", "V": "8 Pt at 2.79 Å and 4 V at 2.82 Å [cuboctahedron]", "Al": "8 Pt at 2.61 Å and 4 Al at 2.82 Å [cuboctahedron]"}, "shortest_distances_of_other_pairs_Å": {"V–Al": 3.64}, "lowest_mixture_of_other_formulas": [{"formula": "PtAl", "space_group": "P2_13", "share_of_atoms": 0.5, "formation_energy_eV_per_atom": -1.11, "structure_is_from": "the Materials Project"}, {"formula": "VPt", "space_group": "Pmma", "share_of_atoms": 0.5, "formation_energy_eV_per_atom": -0.678, "structure_is_from": "the Materials Project"}], "energy_above_that_mixture_meV_per_atom": 31}, "structure": {"cell": {"a": 2.818, "c": 7.279}, "sites": [["Pt", "2g", 0, 0, 0.2686], ["V", "1c", 0.5, 0.5, 0], ["Al", "1d", 0.5, 0.5, 0.5]], "relaxed_in": "r²SCAN", "before_relaxation": {"source": "a calculated one from the Alexandria database", "space_group": "P4/mmm", "cell": {"a": 2.791, "c": 7.436}, "sites": [["Pt", "2g", 0, 0, 0.2574], ["V", "1c", 0.5, 0.5, 0], ["Al", "1d", 0.5, 0.5, 0.5]]}}, "notes_on_the_results": {"notes": ["Another structure of this formula, one built by analogy with a form of Pt₂MnAl, in space group Fm-3m, lies 140 meV per atom above the crystal."]}, "run_times": {"relaxation_and_ground_state": ["The learned potential PET-OMat, first guess at the structure, which DFT may not use (4 atoms): 9 s on 4 vCPUs (AMD EPYC).", "Our DFT code, r²SCAN single point, 11 runs: from 5 s (4 atoms, 144 k-points, spin-polarised) to 19 s (16 atoms, 144 k-points, spin-polarised, light settings) on 4 vCPUs, summing to 1.9 min.", "Our DFT code, r²SCAN single point, 2 runs (16 atoms, spin-polarised, light settings): 5 s (144 k-points) and 11 s (180 k-points) on 16 vCPUs (AMD EPYC).", "Our DFT code, r²SCAN relaxation, 2 runs (4 atoms, 726 k-points, spin-polarised): 11 s (7 steps) and 14 s (5 steps) on 4 vCPUs (AMD EPYC).", "Our DFT code, r²SCAN relaxation, 3 runs (spin-polarised): from 10 s (4 atoms, 3,610 k-points, 4 steps) to 12 s (8 atoms, 384 k-points, 5 steps) on 16 vCPUs (AMD EPYC), summing to 32 s.", "Our DFT code, r²SCAN single point with band energies (8 atoms, 810 k-points, bands at 175 k-points, spin-polarised): 18 s on 16 vCPUs (Intel Xeon).", "Our DFT code, r²SCAN single point with density of states (8 atoms, 216 k-points, 1,728-point k-mesh for the density of states, spin-polarised): 23 s on 16 vCPUs (Intel Xeon).", "Our DFT code, r²SCAN+SOC single point with density of states (8 atoms, 216 k-points, 1,728-point k-mesh for the density of states): 21 s on 16 vCPUs (AMD EPYC).", "Together these used 39 vCPU-minutes."]}}